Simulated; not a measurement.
{"property": "core-level binding energies and their shifts (XPS)", "surface": "hydroxylated α-Al₂O₃(0001), with 15.3 bridging OH per nm²", "species": "Hthd (2,2,6,6-tetramethyl-3,5-heptanedione (enol)), adsorbed whole. No atom of it is within bonding distance of the surface. It accepts 2 hydrogen bonds.", "structure_from": "r²SCAN+rVV10 in our DFT code relaxed it, after a search with a learned potential. It's the lowest structure found in which the adsorbate stays whole, and its reactions, which may lead lower, weren't searched for. In that functional it lies at -1.01 eV from the clean slab and the free adsorbate.", "series": ["Core levels after adsorption of the β-diketones on hydroxylated α-Al₂O₃(0001), with 15.3 bridging OH per nm², changing the end groups", "Core levels after adsorption of Hthd on hydroxylated crystalline oxides, changing the oxide", "Core levels after adsorption of Hthd on the metals, nitrides and oxides that meet in selective deposition, changing the surface"], "slab": "The slab was cut from the bulk crystal, with 4 Al–O₃–Al layers, of which the lowest is held. Each outer Al was replaced by three H. Its back is bare and relaxed. Here its cell has 49 Al, 86 O, 41 H and 11 C in all, on 1.37 nm², which makes 0.73 of the added species per nm².", "definition": "A binding energy is the energy that takes one electron out of that atom's core shell, with the other electrons relaxed and the nuclei held, as in the main line of an X-ray photoelectron spectrum (XPS). It counts from the clean face's vacuum level, with the substrate's own lines held where they are on the clean face, as spectra are aligned in practice. A measured spectrum counts from the sample's Fermi level, and so lies several eV lower, so it's the distances between the lines here, the substrate's included, that compare with one. A shift is this line less the other, so that a positive one is a higher binding energy. Its initial-state part is the change in the depth of the shell's Kohn–Sham level without a hole, and its final-state part is the rest, which is negative where the hole is better screened. Satellites, multiplets and vibrations are left out.", "method": "Plane-wave PAW DFT in VASP 6.6.1, in r²SCAN, HSE06 and PBEsol, all on that one structure, with a cutoff of 450 eV, real-space projectors, Gaussian smearing of 0.05 eV, the Γ point, and the Coulomb kernel cut off across the vacuum. The PAW files are Al_GW, O, H and C. Each energy is the difference of two self-consistent total energies, with and without the hole (ΔSCF). The hole is spherical and has no spin, and the rest of the core is frozen. The runs have no spin. The electron leaves the slab. Our own classical correction turns the thin slab, with a hole in every cell, into a thick solid with one hole. It treats the hole as a charge in a layered dielectric (after Komsa and Pasquarello, Phys. Rev. Lett. 110, 095505, 2013), whose permittivity is the slab's own answer to a field in r²SCAN. With a hole the bands' fillings are held, with few or no empty bands, so VASP's warnings of too few bands and of their order are expected. The energy is minimised until a step gains under 3 meV, or for at most 16 steps (twice, if those still gain over 30), in PBEsol from the ground state's orbitals, and then in each other functional from the last one's. That aims at the state which grows out of the ground state, though where the hole pulls an empty level down, electrons can drift into it. Charges are Bader's, from critic2, and count the hole's own. They're only a rough guide to a shift, since a hole makes its atom's basin swell, and the border between two atoms of one element moves easily. So a species' gain of Bader electrons overstates what the hole draws from the slab, most of all where its atom is bonded to the surface. A bond here is a distance within about 0.4 Å of the sum of two covalent radii.", "scale": "The calculation gives only differences, so each functional is made to match one measured line of each element, which no shift depends on: O 1s at 539.9 eV in H2O gas (as given by Ozaki et al., 2016); C 1s at 290.84 eV in CH4 gas (as given by Wang and Chong, 2025); Al 2p3/2 at 72.7 eV from the Fermi level in aluminium (as given by Preobrajenski et al., 2021), with HSE06 made to match r²SCAN on AlCl3 gas instead. ", "known_errors": "Our lab check was on OH, water and small molecules on oxides, half of them on TiO₂. r²SCAN missed 14 measured shifts between two lines of one element in one sample by 0.30 eV on average, or 11% of their mean size (HSE06 by 0.31 eV and PBEsol by 0.29 eV), and by 1.1 at most, and had the right sign in 14 of the 14 of 0.2 eV or more. It missed 4 distances between lines of unlike elements by 0.34 eV on average, or 0.16% (HSE06 by 0.26 eV and PBEsol by 0.53 eV), and by 0.5 at most. That met our own marks. It had no case like this one, with such a species on this sort of substrate, so these values' errors may be larger. The scale of Al is set in a metallic crystal, and carries over to other materials less well. On such scales r²SCAN's binding energies of gases were off from measurements by -0.1 to +0.1 eV for Sn, -1.2 to -0.3 eV for Ti, -1.1 to -0.3 eV for Cr, +0.3 to +0.4 eV for Fe and +0.2 to +0.9 eV for Co (at most 0.3%), and no other element was tested. A distance between such a line and another element's has that error too, and shifts between like compounds should be surer. On the molecules by which we chose the PAW files, r²SCAN's shifts differed on average from those of all-electron PySCF, whose whole core relaxes, by 0.03 eV for O (2%; 8 molecules; 0.05 eV in the final-state part alone), 0.05 eV for C (1%; 10 molecules; 0.03 eV in the final-state part alone) and 0.15 eV for Al (6%; 6 molecules; 0.09 eV in the final-state part alone). In tests on a few insulators and semiconductors, a line moved by 0.03 eV on average and 0.16 at most with the holes twice as far apart, at the same coverage (21 holes, in PBEsol); by 0.03 eV on average and 0.10 at most with a thicker slab (9 holes, in PBEsol); by 0.01 eV on average and 0.08 at most with a finer k-mesh (15 holes, in PBEsol); by 0.03 eV on average and 0.13 at most with a cutoff of 600 eV and exact projectors (9 holes, in r²SCAN). Between our thin slabs of one compound, the distance of the substrate's own lines from each other varies by up to about 0.4 eV (0.7 in SrTiO₃). No shift of a surface species from a free molecule was checked against measurements, and such a one also has the error of the face's vacuum level. The lines are for this coverage, and include the field of the species in the other cells. In three PBEsol tests outside metals, a quarter of the coverage moved a line by 0.14 to 0.37 eV, or 14 to 27% of the species' change to the vacuum level. A line also depends on its structure: bonds 0.02 Å shorter moved one molecule's Hf 4f by 0.22 eV.", "substrate": {"about": "Its own lines are of a hole on one atom near the clean slab's middle, which is only 4 Å under its outermost atoms, moved by their initial-state shifts to the mean of that element's atoms there.", "binding_energy_eV": {"Al 2p3/2": {"r²SCAN": 77.52, "HSE06": 77.42, "PBEsol": 77.28}, "O 1s": {"r²SCAN": 534.24, "HSE06": 534.16, "PBEsol": 534.34}}, "standard_deviation_of_those_atoms'_levels_in_r²SCAN_eV": {"Al": 0.13, "O": 0.04}, "electronic_permittivity_in_the_slab's_middle_in_r²SCAN": 3.2, "change_of_the_vacuum_level_from_the_clean_face's_in_r²SCAN_eV": -0.47}, "lines": [{"line": "O 1s", "atom": "O1", "which_is": "O in Hthd (which has no bond to the surface), bonded to C", "atoms_like_it_with_itself": 1, "bond_lengths_ang": {"C": [1.25]}, "hydrogen_bonds": ["accepted from O, 1.91 Å from the H", "accepted from O, 1.62 Å from the H"], "height_over_the_clean_face's_outermost_heavy_atom_ang": 2.5, "binding_energy_eV": {"r²SCAN": 536.48, "HSE06": 536.44, "PBEsol": 536.55}, "shifts": [{"from": "the substrate's own line", "eV": {"r²SCAN": 2.24, "HSE06": 2.28, "PBEsol": 2.21}, "initial-state_part_in_r²SCAN_eV": 2.24, "final-state_part_in_r²SCAN_eV": 0.0}, {"from": "free Hthd's O bonded to C", "eV": {"r²SCAN": -0.49, "HSE06": -0.49, "PBEsol": -0.53}, "initial-state_part_in_r²SCAN_eV": 0.33, "final-state_part_in_r²SCAN_eV": -0.82}], "in_r²SCAN": {"bader_charge_without_and_with_the_hole_e": [-1.19, -0.72], "species'_gain_of_bader_electrons_with_the_hole": 0.07, "correction_for_the_hole's_images_already_included_eV": 2.67}}, {"line": "C 1s", "atom": "C2", "which_is": "C in Hthd (which has no bond to the surface), bonded to O and 2 C", "atoms_like_it_with_itself": 2, "bond_lengths_ang": {"O": [1.25], "C": [1.43, 1.53]}, "height_over_the_clean_face's_outermost_heavy_atom_ang": 3.3, "rerun": "So r²SCAN and HSE06 were run again from r²SCAN's own ground state, which stops sooner, with less of that transfer, and those are the values here. Where a transfer is real, the first value may be the better one. PBEsol's correction for the images takes the new dipole too. At first r²SCAN gave 291.57 eV.", "doubt": "Its energy was slow to settle, probably as electrons drifted into a level that the hole pulls down. So every functional's value may include some or all of that transfer, and a measured line may be split, or lie higher. ", "binding_energy_eV": {"r²SCAN": 291.91, "HSE06": 292.16, "PBEsol": 291.84}, "shifts": [{"from": "free Hthd's C bonded to O and 2 C (the mean of 2 such atoms, at 292.26 eV in r²SCAN, which lie from 292.21 to 292.31)", "eV": {"r²SCAN": -0.35, "HSE06": -0.3, "PBEsol": -0.43}, "initial-state_part_in_r²SCAN_eV": 0.34, "final-state_part_in_r²SCAN_eV": -0.69}], "in_r²SCAN": {"bader_charge_without_and_with_the_hole_e": [0.86, -0.26], "species'_gain_of_bader_electrons_with_the_hole": 0.09, "range_of_the_like_atoms'_initial-state_shifts_from_this_one_eV": [0.0, 0.11], "correction_for_the_hole's_images_already_included_eV": 2.69}}, {"line": "O 1s", "atom": "O3", "which_is": "O in Hthd (which has no bond to the surface), bonded to H and C", "atoms_like_it_with_itself": 1, "bond_lengths_ang": {"H": [1.01], "C": [1.32]}, "hydrogen_bonds": ["accepted from O, 2.12 Å from the H", "donated to O, 1.62 Å from the H"], "height_over_the_clean_face's_outermost_heavy_atom_ang": 2.6, "binding_energy_eV": {"r²SCAN": 538.1, "HSE06": 538.07, "PBEsol": 538.07}, "shifts": [{"from": "the substrate's own line", "eV": {"r²SCAN": 3.86, "HSE06": 3.91, "PBEsol": 3.73}, "initial-state_part_in_r²SCAN_eV": 3.4, "final-state_part_in_r²SCAN_eV": 0.46}, {"from": "free Hthd's O bonded to H and C", "eV": {"r²SCAN": -0.21, "HSE06": -0.21, "PBEsol": -0.27}, "initial-state_part_in_r²SCAN_eV": 0.58, "final-state_part_in_r²SCAN_eV": -0.79}], "in_r²SCAN": {"bader_charge_without_and_with_the_hole_e": [-1.24, -0.79], "species'_gain_of_bader_electrons_with_the_hole": 0.07, "correction_for_the_hole's_images_already_included_eV": 2.66}}, {"line": "C 1s", "atom": "C4", "which_is": "C in Hthd (which has no bond to the surface), bonded to 3 H and C", "atoms_like_it_with_itself": 6, "bond_lengths_ang": {"H": [1.09, 1.09, 1.09], "C": [1.54]}, "height_over_the_clean_face's_outermost_heavy_atom_ang": 3.0, "binding_energy_eV": {"r²SCAN": 289.71, "HSE06": 289.75, "PBEsol": 289.68}, "shifts": [{"from": "free Hthd's C bonded to 3 H and C (the one at 290.46 eV in r²SCAN, 1.53 Å from its heavy neighbour)", "eV": {"HSE06": -0.74, "PBEsol": -0.8}, "initial-state_part_in_r²SCAN_eV": 0.11, "final-state_part_in_r²SCAN_eV": -0.86}], "in_r²SCAN": {"bader_charge_without_and_with_the_hole_e": [0.02, -1.09], "species'_gain_of_bader_electrons_with_the_hole": 0.06, "range_of_the_like_atoms'_initial-state_shifts_from_this_one_eV": [-0.42, 0.21], "correction_for_the_hole's_images_already_included_eV": 2.67}}, {"line": "C 1s", "atom": "C5", "which_is": "C in Hthd (which has no bond to the surface), bonded to 4 C", "atoms_like_it_with_itself": 1, "bond_lengths_ang": {"C": [1.53, 1.53, 1.54, 1.54]}, "height_over_the_clean_face's_outermost_heavy_atom_ang": 3.8, "binding_energy_eV": {"r²SCAN": 290.24, "HSE06": 290.35, "PBEsol": 290.31}, "shifts": [{"from": "free Hthd's C bonded to 4 C (the one at 290.72 eV in r²SCAN, 1.53, 1.53, 1.54 and 1.54 Å from its heavy neighbours)", "eV": {"r²SCAN": -0.49, "HSE06": -0.48, "PBEsol": -0.54}, "initial-state_part_in_r²SCAN_eV": 0.21, "final-state_part_in_r²SCAN_eV": -0.7}], "in_r²SCAN": {"bader_charge_without_and_with_the_hole_e": [0.07, -1.0], "species'_gain_of_bader_electrons_with_the_hole": 0.06, "correction_for_the_hole's_images_already_included_eV": 2.73}}, {"line": "C 1s", "atom": "C6", "which_is": "C in Hthd (which has no bond to the surface), bonded to 4 C", "atoms_like_it_with_itself": 1, "bond_lengths_ang": {"C": [1.51, 1.53, 1.54, 1.54]}, "height_over_the_clean_face's_outermost_heavy_atom_ang": 4.1, "binding_energy_eV": {"r²SCAN": 290.68, "HSE06": 290.77, "PBEsol": 290.75}, "shifts": [{"from": "free Hthd's C bonded to 4 C (the one at 290.98 eV in r²SCAN, 1.51, 1.53, 1.54 and 1.54 Å from its heavy neighbours)", "eV": {"r²SCAN": -0.3, "HSE06": -0.29, "PBEsol": -0.35}, "initial-state_part_in_r²SCAN_eV": 0.36, "final-state_part_in_r²SCAN_eV": -0.66}], "in_r²SCAN": {"bader_charge_without_and_with_the_hole_e": [0.12, -1.0], "species'_gain_of_bader_electrons_with_the_hole": 0.06, "correction_for_the_hole's_images_already_included_eV": 2.77}}, {"line": "C 1s", "atom": "C7", "which_is": "C in Hthd (which has no bond to the surface), bonded to H and 2 C", "atoms_like_it_with_itself": 1, "bond_lengths_ang": {"H": [1.08], "C": [1.37, 1.43]}, "height_over_the_clean_face's_outermost_heavy_atom_ang": 3.8, "binding_energy_eV": {"r²SCAN": 289.4, "HSE06": 289.42, "PBEsol": 289.45}, "shifts": [{"from": "free Hthd's C bonded to H and 2 C", "eV": {"r²SCAN": -0.33, "HSE06": -0.32, "PBEsol": -0.38}, "initial-state_part_in_r²SCAN_eV": 0.38, "final-state_part_in_r²SCAN_eV": -0.71}], "in_r²SCAN": {"bader_charge_without_and_with_the_hole_e": [0.09, -1.25], "species'_gain_of_bader_electrons_with_the_hole": 0.07, "correction_for_the_hole's_images_already_included_eV": 2.72}}], "agreement_of_the_functionals": {"shifts_whose_sign_they_agree_on": 9, "shifts_whose_sign_they_disagree_on": 0, "their_mean_span": "0.08 eV, or 8% of the shifts' mean size"}, "clean_face's_top_atoms'_binding_energies_in_r²SCAN_eV": ["O bonded to H and 2 Al, 0.0 Å deep: 535.89", "O bonded to 4 Al, 2.2 Å deep: 534.48"], "structure": {"about": "In Å, with z along the outward normal. The atoms with lines are numbered, and the rest of the species and the slab's nearest atoms follow.", "cell_ang": [[12.576, 0.0, 0.0], [-6.288, 10.891, 0.0], [0.0, 0.0, 23.0]], "atoms": ["O1 0.00 0.00 0.00", "C2 -0.27 -0.92 0.80", "O3 -2.40 0.80 0.11", "C4 -5.03 -0.08 0.48", "C5 0.82 -1.89 1.26", "C6 -3.98 -0.17 1.60", "C7 -1.60 -1.06 1.32", "C 0.42 -3.31 0.83", "C 2.15 -1.51 0.63", "C 0.93 -1.82 2.79", "C -2.60 -0.18 0.99", "C -4.25 -1.41 2.44", "C -4.08 1.09 2.48", "H -0.50 -3.64 1.31", "H 1.22 -4.00 1.13", "H 0.29 -3.38 -0.25", "H 2.45 -0.50 0.91", "H 2.12 -1.55 -0.46", "H 2.92 -2.20 0.98", "H 0.01 -2.13 3.29", "H 1.18 -0.81 3.13", "H 1.73 -2.49 3.12", "H -1.82 -1.85 2.02", "H -1.45 0.70 -0.23", "H -3.56 -1.48 3.29", "H -5.26 -1.36 2.84", "H -4.17 -2.32 1.85", "H -6.03 -0.13 0.92", "H -4.95 0.86 -0.06", "H -4.92 -0.91 -0.22", "H -5.08 1.15 2.92", "H -3.90 1.99 1.90", "H -3.35 1.05 3.30", "H 0.79 -0.41 -1.69", "H -6.04 -0.09 -1.73", "H -3.50 0.96 -1.69", "H 3.01 -3.25 -1.74", "O -0.29 -3.38 -2.54", "H 0.45 -2.75 -2.54", "O -1.19 1.27 -2.54", "O -4.78 -1.84 -2.54", "H -4.03 -1.22 -2.54", "O 2.58 -2.94 -2.55", "O 0.74 -0.72 -2.60", "O 3.30 -0.28 -2.54", "H 1.81 -5.12 -1.69", "H -0.44 1.89 -2.53", "H -1.51 -1.66 -1.73", "O -3.74 0.83 -2.61", "H -2.48 3.00 -1.71", "H -7.18 -1.99 -1.69", "O -6.42 0.18 -2.57", "H 1.98 1.45 -1.70", "O -1.92 -1.37 -2.55", "O -5.69 2.83 -2.53", "H -2.69 -3.54 -1.69", "O 1.64 -5.39 -2.59"]}, "run_times": ["the ground state of a slab in VASP, in PBEsol and then r²SCAN and then HSE06, with its answer to a field (187 atoms): 2,017 s on 16 vCPUs (Intel Xeon).", "a core hole of a slab in VASP, in PBEsol and then r²SCAN and then HSE06, 7 runs (187 atoms): 780 to 2,746 s each on 16 vCPUs (AMD EPYC, Intel Xeon).", "a core hole of a slab in VASP, in r²SCAN and then HSE06 (187 atoms): 1,401 s on 16 vCPUs (Intel Xeon)."]}